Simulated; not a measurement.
{"material": "amorphous SiO₂/largely crystalline HfO₂ with an oxide layer of 50% Dy and 50% La, at 3.6×10¹⁴ cations/cm²", "family": "thinner and thicker dipole layers between amorphous silica and largely crystalline hafnia", "design": {"dopant": "La", "codopant": "Dy", "share": 50, "cations": 4}, "added_cations_1e14_per_cm2": {"Dy": 1.81, "La": 1.81}, "method": "Learned potentials made this structure. NEP89 quenched the two films, and PET-MAD relaxed them, and then, with every mass set to 25 u, melted the middle of the stack at 5000 K, held it at 3200 K for 4.5 ps, cooled it to 1400 K in 9 ps and then to 100 K, and relaxed it. r²SCAN in our DFT code at 500 eV (PAW, Γ point, dipole correction) then relaxed it for up to 12 steps, towards 0.12 eV/Å. Atoms tagged 0 stayed where the potentials put them, and those tagged 2 moved as one body. The undoped stacks' and crystalline oxides' values were calculated beforehand in our DFT code, with the same PAW files. A threshold shift is the vacuum step of a blank, which is the same stack with a layer of HfO₂, less this stack's. The learned potential is poor for open 4f shells, so it melted Y in place of Dy, and only the DFT relaxation tells the two apart. There Dy is trivalent, with its 4f electrons held in the core, so their levels are left out of the gap. The blank's layer has as many cations as this one. What HSE06 adds to the blank is taken from a blank with eight. No cell was tested for whether bonds still join the silica to the hafnia.", "check_against_measurements": "At this dose the method failed its check. With La, Al and Y, mean shifts from the blank were 0.165 V off, where predicting no shift gives 0.166, though the three came out in the measured order. From the stack with no layer, which wasn't the check's zero, they were 0.05 V off. The measured values were interpolated or scaled from other doses, and the other elements and quantities are unchecked at this one. Measured with Dy alone, in other stacks: about −0.25 V from a 1 nm cap, of which an unknown share reached the interface (Van Elshocht et al., Journal of Vacuum Science and Technology B 27, 209, 2009). Measured with La alone, in other stacks: −55 mV for each 10¹⁴/cm² (Suarez-Segovia et al., IEEE Electron Device Letters), and −0.35 V from a cap of unknown dose (Sato et al., VLSI Symposium 2008).", "limits": "There is no silicon channel, gate metal or fixed charge, and the layer was put at the interface by hand. The potentials have no explicit long-range electrostatics. PET-MAD's energies favour large dipoles more than r²SCAN's do, so it probably exaggerates differences between layers. The slab's free faces can set its gap. The melt's height is fixed by an assumed volume for each oxide, which the added thickness mostly repeats.", "note": "This is one small glass. Its step scatters from glass to glass by 0.6 to 1.2 V, depending on the layer, so only the mean of many is a prediction. A state's shares are as our DFT code divides it among the atoms, and another division would give other shares.", "caution": "Some of these results are doubtful; see the notes after them.", "zero_of_the_shifts": "The blank only adds HfO₂ to HfO₂, which should shift nothing, yet its vacuum step lies 0.21 ± 0.05 V from that of the stack with no layer, for an unknown cause. So the zero of these shifts is unsure by about that much, and those from the blank were mostly more negative than the measured ones.", "threshold_shift_of_all_cells_V": {"mean": -0.312, "standard_error": 0.072, "cells": 128, "mean_from_the_stack_with_no_layer": -0.099}, "r2SCAN": {"vacuum_step_hafnia_less_silica_eV": -1.694, "slab_gap_eV": 4.142, "highest_filled_state_shares": {"O": 0.95, "Si": 0.04, "Hf": 0.0, "La": 0.01, "Dy": 0.0}, "lowest_empty_state_shares": {"O": 0.43, "Si": 0.01, "Hf": 0.38, "La": 0.13, "Dy": 0.06}, "threshold_shift_V": 0.034, "largest_force_left_eV_per_angstrom": 0.113, "dopants": {"Dy": {"effective_coordination_number": 5.45, "oxygen_bond_angstrom": 2.265, "share_of_its_oxygens_on_Si": 0.3, "share_of_its_oxygens_on_Hf": 0.7}, "La": {"effective_coordination_number": 5.15, "oxygen_bond_angstrom": 2.413, "share_of_its_oxygens_on_Si": 0.67, "share_of_its_oxygens_on_Hf": 0.42}}, "Si_O_Si_bridges": 43, "oxygens_on_one_Si": 10, "O_O_bonds": 0}, "structure_from_the_learned_potentials": {"cell_angstrom": [10.5, 10.5, 28.0], "elements": "O Si O O O O Si O O O Si O O O Si O O Si O Si O Si O O O Si O Si Si O Si Si O O O O Si O O O O O Si O O O O O Si Si Si Si O O O O O O O O Si O O Si Si Si O O Si O Si O O Hf O Hf Hf Hf Hf O Hf O Hf Hf O O Hf O Hf O Hf O Hf O O Hf O O O Hf O Hf O O O O O O O O O O Hf O O O O O O O O O O O Hf Hf Hf O Hf O O Hf O O O O Hf O Hf O Hf O O O O La O Dy O Dy O O O La", "tags": "0101000010011010010001010111010000100011110111101101010110111110100100111122112212211212121122221111122122211221212221111222122111121211122221211111111111", "positions_angstrom": [[2.121, 7.28, 5.265], [5.89, 8.561, 9.979], [10.264, 1.556, 8.0], [6.445, 0.032, 14.195], [2.691, 8.242, 7.754], [8.355, 8.876, 6.819], [4.831, 10.38, 6.148], [0.05, 10.174, 6.039], [7.341, 6.522, 14.776], [6.27, 8.581, 8.387], [0.687, 0.964, 6.776], [7.274, 5.294, 12.278], [1.149, 2.712, 10.198], [10.127, 7.461, 5.636], [10.079, 7.766, 11.985], [0.096, 8.623, 8.052], [5.405, 4.219, 6.414], [4.752, 5.743, 10.144], [1.073, 3.748, 7.604], [0.381, 2.865, 8.759], [3.674, 9.359, 5.57], [8.584, 2.523, 10.359], [3.021, 3.514, 5.742], [0.444, 8.752, 12.989], [0.8, 4.905, 5.281], [4.845, 0.134, 13.988], [6.304, 3.012, 13.094], [3.728, 10.436, 11.204], [0.868, 6.426, 5.848], [8.603, 10.491, 12.662], [1.425, 3.586, 6.029], [3.498, 0.993, 8.371], [4.831, 1.484, 5.674], [4.603, 10.494, 7.741], [7.028, 9.328, 10.807], [6.742, 6.724, 6.657], [9.913, 8.779, 6.589], [4.023, 2.496, 7.973], [3.325, 0.942, 9.979], [1.166, 3.623, 12.822], [9.516, 8.791, 10.859], [7.138, 3.157, 10.588], [6.857, 8.356, 6.901], [3.119, 5.813, 10.244], [0.497, 6.454, 11.627], [9.393, 3.4, 9.252], [5.085, 4.534, 11.148], [1.055, 6.288, 7.467], [2.089, 6.737, 11.137], [6.424, 3.962, 11.833], [1.317, 7.613, 8.357], [1.185, 10.229, 12.942], [0.813, 2.128, 5.626], [8.915, 7.166, 12.927], [2.126, 0.716, 7.519], [4.529, 0.609, 12.455], [0.67, 1.083, 12.284], [6.137, 9.443, 5.905], [8.572, 0.893, 10.183], [1.594, 7.735, 9.93], [8.13, 5.873, 13.503], [9.44, 2.823, 11.747], [2.82, 7.095, 12.508], [5.452, 5.758, 7.028], [8.445, 10.04, 11.15], [3.242, 7.932, 6.236], [4.287, 6.706, 6.421], [5.599, 7.072, 10.554], [4.372, 2.923, 6.43], [5.309, 5.519, 8.634], [0.571, 2.602, 11.739], [4.451, 9.032, 14.322], [7.773, 2.128, 18.869], [4.392, 5.959, 17.526], [2.635, 3.41, 20.714], [4.385, 4.824, 21.2], [0.343, 4.04, 14.585], [9.546, 3.344, 18.608], [4.385, 10.071, 21.214], [6.139, 5.936, 20.92], [6.128, 8.546, 18.576], [9.634, 3.406, 20.718], [0.885, 4.821, 21.2], [0.826, 0.63, 16.442], [2.302, 1.687, 17.437], [2.635, 0.684, 20.918], [9.722, 8.444, 18.495], [4.384, 8.697, 22.685], [2.555, 8.51, 18.601], [7.881, 3.448, 22.673], [4.136, 0.516, 17.141], [6.009, 4.707, 17.097], [9.636, 2.155, 22.302], [2.634, 8.658, 20.73], [4.382, 3.452, 22.671], [0.886, 10.07, 21.214], [9.024, 4.635, 14.116], [0.949, 7.188, 18.856], [0.927, 4.284, 18.986], [0.952, 5.833, 17.297], [4.512, 9.302, 10.394], [7.887, 4.822, 21.203], [0.885, 6.256, 22.731], [7.906, 9.829, 19.096], [4.386, 1.013, 22.73], [6.132, 3.412, 20.716], [6.133, 8.659, 20.73], [9.633, 9.847, 16.849], [7.939, 4.646, 18.993], [0.886, 1.012, 22.732], [0.888, 3.45, 22.671], [7.839, 7.438, 18.464], [2.635, 7.403, 22.309], [4.428, 4.559, 19.126], [7.891, 6.256, 22.734], [9.635, 0.679, 20.922], [6.137, 0.684, 20.92], [4.389, 7.314, 18.974], [7.56, 1.937, 16.174], [2.719, 7.112, 16.945], [0.878, 9.727, 19.052], [9.636, 5.934, 20.916], [9.633, 8.655, 20.729], [4.385, 6.257, 22.729], [6.221, 3.4, 18.598], [7.884, 10.069, 21.216], [6.136, 2.16, 22.301], [5.746, 7.369, 16.814], [2.814, 3.247, 18.583], [10.054, 1.621, 17.813], [2.534, 9.733, 16.898], [2.636, 2.16, 22.299], [4.299, 9.867, 18.96], [2.634, 5.936, 20.915], [9.892, 7.113, 16.913], [4.655, 2.142, 18.254], [8.139, 0.678, 17.505], [7.886, 1.01, 22.735], [9.637, 7.402, 22.309], [0.885, 8.697, 22.685], [6.137, 7.405, 22.311], [1.209, 5.691, 15.22], [7.88, 8.696, 22.687], [2.795, 4.595, 17.167], [1.459, 10.325, 14.54], [2.341, 7.868, 14.555], [4.221, 0.995, 15.211], [6.451, 8.559, 15.095], [9.841, 4.462, 16.92], [7.964, 5.886, 16.911], [6.196, 9.999, 17.045], [2.445, 9.836, 11.99], [0.24, 2.171, 15.259], [8.008, 1.824, 13.932]]}, "structure_after_r2SCAN": {"cell_angstrom": [10.5, 10.5, 28.0], "elements": "O Si O O O O Si O O O Si O O O Si O O Si O Si O Si O O O Si O Si Si O Si Si O O O O Si O O O O O Si O O O O O Si Si Si Si O O O O O O O O Si O O Si Si Si O O Si O Si O O Hf O Hf Hf Hf Hf O Hf O Hf Hf O O Hf O Hf O Hf O Hf O O Hf O O O Hf O Hf O O O O O O O O O O Hf O O O O O O O O O O O Hf Hf Hf O Hf O O Hf O O O O Hf O Hf O Hf O O O O La O Dy O Dy O O O La", "tags": "0101000010011010010001010111010000100011110111101101010110111110100100111122112212211212121122221111122122211221212221111222122111121211122221211111111111", "positions_angstrom": [[2.121, 7.28, 5.265], [5.943, 8.52, 9.978], [10.264, 1.556, 8.0], [6.649, 0.148, 14.099], [2.691, 8.242, 7.754], [8.355, 8.876, 6.819], [4.831, 10.38, 6.148], [0.05, 10.174, 6.039], [7.444, 6.45, 14.554], [6.27, 8.581, 8.387], [0.687, 0.964, 6.776], [7.485, 5.209, 12.056], [1.2, 2.703, 10.144], [10.127, 7.461, 5.636], [10.184, 7.726, 11.85], [0.096, 8.623, 8.052], [5.405, 4.219, 6.414], [4.784, 5.711, 10.145], [1.073, 3.748, 7.604], [0.381, 2.865, 8.759], [3.674, 9.359, 5.57], [8.614, 2.439, 10.326], [3.021, 3.514, 5.742], [0.574, 8.692, 12.835], [0.8, 4.905, 5.281], [5.061, 0.164, 13.813], [6.48, 3.046, 13.09], [3.84, 10.429, 11.137], [0.868, 6.426, 5.848], [8.738, 10.467, 12.613], [1.425, 3.586, 6.029], [3.498, 0.993, 8.371], [4.831, 1.484, 5.674], [4.603, 10.494, 7.741], [7.088, 9.257, 10.837], [6.742, 6.724, 6.657], [9.913, 8.779, 6.589], [4.023, 2.496, 7.973], [3.328, 0.934, 9.972], [1.269, 3.555, 12.711], [9.586, 8.764, 10.756], [7.142, 3.011, 10.547], [6.857, 8.356, 6.901], [3.148, 5.729, 10.17], [0.565, 6.369, 11.54], [9.402, 3.39, 9.269], [5.152, 4.512, 11.157], [1.055, 6.288, 7.467], [2.149, 6.662, 11.063], [6.52, 3.916, 11.761], [1.317, 7.613, 8.357], [1.3, 10.166, 12.824], [0.813, 2.128, 5.626], [9.0, 7.163, 12.78], [2.126, 0.716, 7.519], [4.74, 0.637, 12.29], [0.79, 0.992, 12.123], [6.137, 9.443, 5.905], [8.616, 0.819, 10.12], [1.641, 7.728, 9.923], [8.268, 5.822, 13.309], [9.49, 2.712, 11.72], [2.943, 7.024, 12.389], [5.452, 5.758, 7.028], [8.518, 9.99, 11.11], [3.242, 7.932, 6.236], [4.287, 6.706, 6.421], [5.618, 7.045, 10.574], [4.372, 2.923, 6.43], [5.309, 5.519, 8.634], [0.637, 2.531, 11.67], [4.747, 9.043, 14.099], [8.18, 2.021, 18.829], [4.752, 5.88, 17.235], [3.002, 3.335, 20.399], [4.752, 4.749, 20.885], [0.521, 4.014, 14.496], [9.89, 3.298, 18.344], [4.752, 9.997, 20.898], [6.506, 5.861, 20.604], [6.441, 8.467, 18.268], [10.001, 3.332, 20.403], [1.252, 4.747, 20.885], [1.094, 0.563, 16.272], [2.601, 1.621, 17.218], [3.002, 0.609, 20.602], [10.049, 8.384, 18.181], [4.751, 8.623, 22.37], [2.902, 8.427, 18.31], [8.248, 3.374, 22.358], [4.427, 0.47, 16.907], [6.362, 4.714, 16.764], [10.003, 2.081, 21.987], [3.001, 8.583, 20.415], [4.748, 3.377, 22.356], [1.253, 9.995, 20.898], [9.198, 4.65, 14.002], [1.283, 7.136, 18.599], [1.274, 4.242, 18.695], [1.321, 5.776, 17.054], [4.575, 9.292, 10.311], [8.254, 4.747, 20.888], [1.251, 6.181, 22.416], [8.256, 9.74, 18.81], [4.752, 0.938, 22.415], [6.499, 3.337, 20.401], [6.499, 8.585, 20.415], [9.861, 9.82, 16.583], [8.293, 4.567, 18.624], [1.252, 0.937, 22.417], [1.255, 3.376, 22.356], [8.167, 7.374, 18.115], [3.002, 7.328, 21.994], [4.818, 4.478, 18.797], [8.257, 6.181, 22.418], [10.002, 0.604, 20.607], [6.504, 0.61, 20.604], [4.742, 7.222, 18.706], [7.53, 2.194, 16.399], [3.048, 7.046, 16.694], [1.212, 9.693, 18.696], [10.003, 5.859, 20.6], [10.0, 8.581, 20.413], [4.752, 6.182, 22.414], [6.642, 3.242, 18.132], [8.25, 9.995, 20.9], [6.502, 2.085, 21.985], [5.998, 7.402, 16.521], [3.192, 3.199, 18.3], [10.319, 1.559, 17.574], [2.868, 9.653, 16.628], [3.003, 2.086, 21.984], [4.644, 9.783, 18.667], [3.001, 5.862, 20.6], [10.267, 7.075, 16.616], [4.964, 2.065, 18.018], [8.41, 0.661, 17.382], [8.252, 0.936, 22.42], [10.004, 7.328, 21.994], [1.252, 8.623, 22.37], [6.504, 7.33, 21.996], [1.523, 5.629, 14.984], [8.247, 8.621, 22.372], [3.14, 4.536, 16.877], [1.591, 10.249, 14.41], [2.601, 7.874, 14.401], [4.374, 1.01, 14.998], [6.747, 8.565, 14.834], [10.215, 4.396, 16.613], [8.32, 5.816, 16.584], [6.544, 9.979, 16.792], [2.638, 9.784, 12.001], [0.386, 2.09, 15.075], [8.166, 1.861, 13.908]]}, "notes_on_the_results": {"known_limit": "Where our DFT code holds a lanthanide's 4f shell in the core, it uses pslibrary's PAW files with an added f projector. That projector was set by agreement with VASP, so a repeat in VASP isn't wholly independent. "}, "run_times": ["melt and quench of 2 cells with the learned potential PET-MAD, 64 runs (154 atoms): 1,974 to 5,751 s each on 4 vCPUs (AMD EPYC, Intel Xeon).", "r²SCAN relaxation in our DFT code, 128 runs (154 atoms): 101 to 719 s each on 16 vCPUs (AMD EPYC, Intel Xeon).", "HSE06 single point in our DFT code, 4 runs (154 atoms): 476 to 935 s each on 16 vCPUs (AMD EPYC, Intel Xeon)."]}